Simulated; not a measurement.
{"material": "amorphous TiO₂ on monolayer WS₂", "family": "amorphous insulators on monolayer channels", "design": {"channel": "WS2", "host": "Ti", "guest": null, "share": 0.1, "nitrogen": 0}, "what": "one periodic stack of amorphous TiO₂ and monolayer WS₂, with two interfaces", "formula": "Ti38W12H8O80S24", "method": "A stack is periodic, with one perfect trigonal prismatic sheet of 12 formula units between the two faces of a film of the insulator. The film was melted and quenched alone by the learned potential PET-MAD, with every mass set to 25 u, and four hydrogens on each face, which extra anions balance (two H₂O in an oxide). Restraints kept it within 21 Å, the anions apart, and each hydrogen on an anion near its face. That potential, with D3's dispersion, laid the sheet on the film and set the stack's height. Then r²SCAN+rVV10 relaxed its atoms for up to about eight steps at Γ, and r²SCAN at one other k-point lined up the sheet and the film's middle by the potentials at their atoms. The insulator's edges are medians over 6 cells of the glass alone, which PET-MAD quenched and r²SCAN relaxed. They are from PBE0 with 1/ε∞ of exact exchange, in one snapshot of PET-MAD's zero-point and 300 K vibrations. The sheet is cut from the 2H crystal, as r²SCAN+rVV10 relaxes that. Its edges are the free sheet's in HSE06, each moved as spin–orbit coupling moves r²SCAN's. The code is our DFT code, but for the crystal, the spin–orbit shifts and the glass's ε∞, which are VASP's.", "check_against_measurements": {"summary": "This method failed its check, against 20 barriers for holes by photoemission on MoS₂ and WS₂ of one or more layers. A change of insulator was 1.31 eV off (root mean square), where 0.5 was allowed and predicting no change gives 1.28. The values were 1.0 eV off, and the worst, one each of TiO₂ and ZnO, 2.5 eV. Three changes of channel on silica were 0.95 eV off, against 0.57. Six conduction edges by internal photoemission were from 0.4 eV too low to 1.4 eV too high. These figures are from before hydrogen was tethered to the anions in the melt. The channel's gap, which the barrier for electrons subtracts, is unchecked, as are the density, the permittivity and the bonds.", "properties": {}}, "caveats": ["The barriers rest on the dipoles of the film's faces, which the potential and the assumed amount of hydrogen set, and the standard errors leave that out. The potential feels no long-range field, and nothing keeps a film unpolarised. So a stack's barriers are for the film's middle, between faces whose own can differ by 2 eV. An insulator that is grown on a sheet may meet it quite differently, and its screening of the sheet's gap isn't included.", "A stack has a gap if r²SCAN gives it over 0.3 eV at its one k-point. The others are averaged in, and the mean is unsound if they are the majority.", "By our own rule, a cell is partly crystallised if its cations' strongest Bragg peak is over half a perfect crystal's. Glassy ones have 0.15 to 0.4 of it, and some lie between.", "The hybrid's gaps of these glasses can miss those of real films by about 2 eV either way. Silica's is 9.9 eV against a measured 8.9 (Afanas'ev and Stesmans, 2000).", "The quick quench leaves defects in some films, such as molecules of water, or silicon with under four anions."], "this_stack": {"electron_barrier_ev": 0.523, "hole_barrier_ev": 2.048, "r2scan_gap_at_one_k_point_ev": 2.03}, "mean_of_all_stacks": {"electron_barrier_ev": -0.002, "hole_barrier_ev": 2.573, "percent_with_a_gap": 100.0}, "partly_crystallised": false, "strongest_bragg_peak_of_the_cations": 0.228, "closest_pair_across_without_hydrogen": {"atoms": "S–O", "angstrom": 3.11}, "hydrogens_on_no_anion": 0, "oxygens_with_two_or_more_hydrogens": 1, "quench_ps": 15.0, "structure_from_learned_potential": {"lattice_angstrom": [[10.97, 0.0, 0.0], [-5.485, 9.5, 0.0], [0.0, 0.0, 26.179]], "sites_fractional": [["W", 0.1741, 0.6557, 0.062], ["S", 0.8408, 0.3227, 0.0024], ["S", 0.8412, 0.3235, 0.1216], ["W", 0.3426, 0.9892, 0.0618], ["S", 0.0075, 0.6555, 0.0022], ["S", 0.0072, 0.6566, 0.1212], ["W", 0.1745, 0.157, 0.0618], ["S", 0.8406, 0.8229, 0.0019], ["S", 0.8401, 0.8222, 0.121], ["W", 0.3406, 0.489, 0.0619], ["S", 0.0076, 0.1559, 0.0023], ["S", 0.0071, 0.1562, 0.1211], ["W", 0.5072, 0.8224, 0.062], ["S", 0.1739, 0.489, 0.0023], ["S", 0.1739, 0.4892, 0.1215], ["W", 0.5069, 0.3225, 0.062], ["S", 0.1743, 0.9888, 0.0029], ["S", 0.1749, 0.9888, 0.1201], ["W", 0.6734, 0.6559, 0.0616], ["S", 0.3408, 0.3225, 0.0022], ["S", 0.3403, 0.3223, 0.1217], ["W", 0.8403, 0.9888, 0.0617], ["S", 0.5068, 0.6559, 0.0021], ["S", 0.5073, 0.6561, 0.1215], ["W", 0.674, 0.1561, 0.0621], ["S", 0.3405, 0.8218, 0.0023], ["S", 0.3402, 0.8221, 0.1217], ["W", 0.8407, 0.4893, 0.062], ["S", 0.5077, 0.1567, 0.0023], ["S", 0.5075, 0.1566, 0.1216], ["W", 0.0059, 0.8214, 0.0615], ["S", 0.6739, 0.4889, 0.0023], ["S", 0.6742, 0.4899, 0.1214], ["W", 0.0074, 0.3229, 0.0619], ["S", 0.6741, 0.9896, 0.0023], ["S", 0.6744, 0.9895, 0.1216], ["O", 0.3446, 0.2265, 0.357], ["Ti", 0.2373, 0.1352, 0.8283], ["Ti", 0.5017, 0.1784, 0.4869], ["O", 0.8228, 0.3454, 0.5955], ["O", 0.3076, 0.6499, 0.674], ["O", 0.138, 0.2453, 0.3778], ["O", 0.8366, 0.364, 0.379], ["O", 0.8851, 0.0181, 0.512], ["O", 0.1536, 0.0241, 0.5594], ["O", 0.8679, 0.6775, 0.6695], ["Ti", 0.4926, 0.3888, 0.6008], ["O", 0.1818, 0.2392, 0.7141], ["Ti", 0.9262, 0.3836, 0.4457], ["O", 0.5938, 0.9405, 0.4547], ["O", 0.8634, 0.6148, 0.5661], ["Ti", 0.8354, 0.8196, 0.663], ["Ti", 0.9574, 0.6201, 0.5059], ["O", 0.3429, 0.9804, 0.4656], ["O", 0.2095, 0.535, 0.5757], ["Ti", 0.6312, 0.267, 0.6922], ["Ti", 0.9744, 0.3411, 0.7151], ["Ti", 0.6289, 0.8715, 0.5959], ["O", 0.5934, 0.6603, 0.4339], ["O", 0.7083, 0.058, 0.3418], ["Ti", 0.2622, 0.3466, 0.3251], ["O", 0.9259, 0.5798, 0.3155], ["O", 0.8002, 0.7124, 0.3719], ["Ti", 0.2498, 0.5826, 0.3784], ["O", 0.7166, 0.0019, 0.6536], ["Ti", 0.0778, 0.0245, 0.2969], ["Ti", 0.3672, 0.3462, 0.7298], ["Ti", 0.4611, 0.6292, 0.6905], ["O", 0.4155, 0.2543, 0.4481], ["O", 0.3726, 0.5099, 0.3791], ["O", 0.8958, 0.9774, 0.3005], ["O", 0.0951, 0.5883, 0.2273], ["Ti", 0.4368, 0.9487, 0.416], ["O", 0.8545, 0.5163, 0.4483], ["O", 0.1875, 0.2673, 0.4763], ["Ti", 0.7593, 0.2395, 0.3265], ["O", 0.561, 0.3031, 0.5506], ["O", 0.3797, 0.7509, 0.4142], ["O", 0.6908, 0.0477, 0.5615], ["Ti", 0.0404, 0.5108, 0.2897], ["O", 0.6364, 0.459, 0.3772], ["Ti", 0.7507, 0.7169, 0.542], ["O", 0.3507, 0.0635, 0.8139], ["Ti", 0.2461, 0.419, 0.5252], ["Ti", 0.5192, 0.2664, 0.3742], ["O", 0.107, 0.4672, 0.7572], ["O", 0.4403, 0.054, 0.5465], ["O", 0.1878, 0.6783, 0.3339], ["O", 0.0284, 0.7411, 0.4006], ["O", 0.6006, 0.0894, 0.7376], ["O", 0.3414, 0.9489, 0.3597], ["O", 0.5601, 0.1495, 0.4153], ["Ti", 0.7056, 0.9938, 0.7189], ["Ti", 0.0149, 0.3922, 0.5895], ["O", 0.0409, 0.5728, 0.6276], ["O", 0.2057, 0.1456, 0.896], ["Ti", 0.2206, 0.0195, 0.6425], ["Ti", 0.7506, 0.0701, 0.4901], ["O", 0.8969, 0.3297, 0.2786], ["Ti", 0.9446, 0.8582, 0.4222], ["O", 0.6266, 0.789, 0.5276], ["Ti", 0.4053, 0.0248, 0.7543], ["O", 0.0585, 0.2709, 0.5538], ["O", 0.2785, 0.9852, 0.7042], ["Ti", 0.6435, 0.1941, 0.5765], ["Ti", 0.5718, 0.5967, 0.3655], ["Ti", 0.5073, 0.7321, 0.467], ["O", 0.5732, 0.1416, 0.6403], ["O", 0.1285, 0.8891, 0.2828], ["O", 0.6098, 0.5627, 0.5698], ["O", 0.0965, 0.0151, 0.4608], ["O", 0.3476, 0.1922, 0.6317], ["O", 0.5512, 0.8122, 0.7346], ["O", 0.0372, 0.9813, 0.6672], ["O", 0.1385, 0.7552, 0.5118], ["O", 0.3467, 0.3688, 0.5607], ["O", 0.6292, 0.7378, 0.6527], ["Ti", 0.8491, 0.5732, 0.3775], ["Ti", 0.7594, 0.9258, 0.3473], ["O", 0.4657, 0.4686, 0.3019], ["O", 0.4387, 0.4577, 0.6626], ["O", 0.3292, 0.3018, 0.8], ["O", 0.1752, 0.4556, 0.3152], ["O", 0.8264, 0.8495, 0.5923], ["O", 0.1053, 0.4864, 0.4202], ["Ti", 0.2521, 0.6918, 0.6163], ["O", 0.6569, 0.4127, 0.6463], ["O", 0.8264, 0.3723, 0.7063], ["O", 0.5971, 0.2414, 0.3156], ["O", 0.827, 0.9046, 0.7244], ["O", 0.0744, 0.0374, 0.7886], ["Ti", 0.0195, 0.0716, 0.7296], ["O", 0.4872, 0.2588, 0.7299], ["O", 0.0291, 0.3282, 0.6521], ["O", 0.411, 0.5276, 0.7486], ["Ti", 0.1575, 0.833, 0.3444], ["O", 0.2344, 0.8644, 0.6063], ["O", 0.4459, 0.8019, 0.5954], ["O", 0.6901, 0.2117, 0.4989], ["O", 0.1875, 0.2081, 0.2766], ["Ti", 0.2486, 0.9324, 0.5377], ["O", 0.3544, 0.5806, 0.4911], ["O", 0.8733, 0.7486, 0.4843], ["O", 0.9812, 0.4627, 0.5144], ["O", 0.6021, 0.7555, 0.3338], ["O", 0.8431, 0.9445, 0.4095], ["O", 0.8976, 0.1555, 0.7395], ["O", 0.017, 0.981, 0.2175], ["O", 0.1008, 0.9842, 0.3673], ["O", 0.8873, 0.205, 0.4499], ["Ti", 0.2182, 0.1725, 0.4176], ["Ti", 0.8546, 0.532, 0.6293], ["Ti", 0.0674, 0.11, 0.5196], ["O", 0.3561, 0.8409, 0.7714], ["H", 0.9999, 0.0522, 0.203], ["H", 0.507, 0.4306, 0.2791], ["H", 0.1461, 0.6898, 0.2262], ["H", 0.0886, 0.98, 0.196], ["H", 0.4714, 0.8135, 0.7536], ["H", 0.204, 0.4886, 0.7601], ["H", 0.1927, 0.0781, 0.9221], ["H", 0.2646, 0.7612, 0.7646]]}, "structure_after_r2scan": {"lattice_angstrom": [[10.97, 0.0, 0.0], [-5.485, 9.5, 0.0], [0.0, 0.0, 26.179]], "sites_fractional": [["W", 0.1822, 0.6507, 0.0581], ["S", 0.849, 0.3175, 0.9981], ["S", 0.849, 0.3177, 0.1181], ["W", 0.3506, 0.9838, 0.0579], ["S", 0.0153, 0.65, 0.9979], ["S", 0.0151, 0.6508, 0.1178], ["W", 0.1828, 0.1516, 0.0579], ["S", 0.8483, 0.817, 0.9977], ["S", 0.8477, 0.8162, 0.1177], ["W", 0.3487, 0.4838, 0.0581], ["S", 0.0156, 0.1511, 0.9981], ["S", 0.0154, 0.1513, 0.1175], ["W", 0.5156, 0.817, 0.0581], ["S", 0.1823, 0.4842, 0.9981], ["S", 0.1823, 0.4843, 0.1181], ["W", 0.5153, 0.3171, 0.0581], ["S", 0.1826, 0.9834, 0.9987], ["S", 0.1833, 0.9834, 0.1169], ["W", 0.6818, 0.6503, 0.0578], ["S", 0.3493, 0.3179, 0.9981], ["S", 0.3489, 0.3174, 0.1182], ["W", 0.8486, 0.9835, 0.0579], ["S", 0.515, 0.6503, 0.998], ["S", 0.5156, 0.6504, 0.118], ["W", 0.6826, 0.1509, 0.0581], ["S", 0.3492, 0.8168, 0.998], ["S", 0.3491, 0.817, 0.1181], ["W", 0.8488, 0.4838, 0.058], ["S", 0.5162, 0.151, 0.998], ["S", 0.5161, 0.1507, 0.1181], ["W", 0.0142, 0.8161, 0.0577], ["S", 0.6818, 0.4834, 0.998], ["S", 0.682, 0.484, 0.1179], ["W", 0.0156, 0.3181, 0.058], ["S", 0.6821, 0.9839, 0.9981], ["S", 0.6824, 0.9839, 0.118], ["O", 0.3402, 0.2257, 0.3581], ["Ti", 0.236, 0.1392, 0.8276], ["Ti", 0.4987, 0.1789, 0.4887], ["O", 0.8215, 0.3471, 0.5972], ["O", 0.3, 0.6498, 0.6764], ["O", 0.1353, 0.2477, 0.3794], ["O", 0.8335, 0.363, 0.3817], ["O", 0.8821, 0.0163, 0.5132], ["O", 0.1536, 0.0259, 0.5605], ["O", 0.8663, 0.6812, 0.6713], ["Ti", 0.4888, 0.3914, 0.6019], ["O", 0.1815, 0.2461, 0.7137], ["Ti", 0.9238, 0.3828, 0.4482], ["O", 0.5896, 0.9412, 0.4565], ["O", 0.8596, 0.6136, 0.5683], ["Ti", 0.8357, 0.8252, 0.6643], ["Ti", 0.9538, 0.6194, 0.5086], ["O", 0.338, 0.9782, 0.4671], ["O", 0.2083, 0.5354, 0.5773], ["Ti", 0.6286, 0.2704, 0.6923], ["Ti", 0.9716, 0.3472, 0.7156], ["Ti", 0.628, 0.873, 0.5975], ["O", 0.5905, 0.66, 0.436], ["O", 0.7079, 0.0583, 0.3432], ["Ti", 0.2614, 0.3469, 0.3261], ["O", 0.9233, 0.579, 0.3182], ["O", 0.7954, 0.7098, 0.3737], ["Ti", 0.2473, 0.5812, 0.3804], ["O", 0.7177, 0.0064, 0.6548], ["Ti", 0.073, 0.0208, 0.2967], ["Ti", 0.3659, 0.3519, 0.7308], ["Ti", 0.4588, 0.6346, 0.6906], ["O", 0.4095, 0.2507, 0.4498], ["O", 0.37, 0.5074, 0.3809], ["O", 0.8903, 0.9699, 0.2997], ["O", 0.0952, 0.5939, 0.23], ["Ti", 0.433, 0.9485, 0.4173], ["O", 0.8517, 0.516, 0.4508], ["O", 0.1831, 0.2667, 0.4777], ["Ti", 0.7582, 0.2402, 0.3286], ["O", 0.5587, 0.3046, 0.5514], ["O", 0.3799, 0.7517, 0.4147], ["O", 0.689, 0.0501, 0.5633], ["Ti", 0.0404, 0.5131, 0.2919], ["O", 0.6323, 0.4567, 0.3796], ["Ti", 0.7492, 0.7182, 0.5432], ["O", 0.3506, 0.0685, 0.8146], ["Ti", 0.2422, 0.4197, 0.5257], ["Ti", 0.5151, 0.2642, 0.3751], ["O", 0.1041, 0.4748, 0.7574], ["O", 0.4392, 0.0546, 0.5477], ["O", 0.182, 0.6762, 0.3373], ["O", 0.0243, 0.7412, 0.4026], ["O", 0.5998, 0.0958, 0.7381], ["O", 0.3363, 0.9489, 0.3613], ["O", 0.557, 0.1483, 0.4164], ["Ti", 0.7044, 0.9994, 0.7201], ["Ti", 0.0135, 0.3944, 0.5904], ["O", 0.0408, 0.5766, 0.6285], ["O", 0.1971, 0.144, 0.8947], ["Ti", 0.2193, 0.0237, 0.6429], ["Ti", 0.747, 0.0683, 0.4923], ["O", 0.8962, 0.3299, 0.2817], ["Ti", 0.9424, 0.8589, 0.4234], ["O", 0.6253, 0.7926, 0.529], ["Ti", 0.4043, 0.0309, 0.7544], ["O", 0.0548, 0.2705, 0.5552], ["O", 0.2749, 0.9923, 0.7056], ["Ti", 0.6429, 0.1986, 0.5774], ["Ti", 0.5696, 0.5962, 0.3676], ["Ti", 0.505, 0.7334, 0.4686], ["O", 0.57, 0.1435, 0.6415], ["O", 0.1222, 0.8835, 0.2839], ["O", 0.6069, 0.5652, 0.5707], ["O", 0.0927, 0.0149, 0.4617], ["O", 0.347, 0.1965, 0.6321], ["O", 0.5489, 0.8176, 0.7342], ["O", 0.0353, 0.9865, 0.6676], ["O", 0.1364, 0.7531, 0.5151], ["O", 0.3442, 0.3709, 0.5609], ["O", 0.6296, 0.7417, 0.6538], ["Ti", 0.8446, 0.5707, 0.3799], ["Ti", 0.7566, 0.9239, 0.3478], ["O", 0.4647, 0.4683, 0.3031], ["O", 0.4374, 0.4627, 0.663], ["O", 0.3298, 0.3084, 0.8008], ["O", 0.1757, 0.458, 0.3167], ["O", 0.8244, 0.8521, 0.5935], ["O", 0.1034, 0.4858, 0.4228], ["Ti", 0.2488, 0.6925, 0.6179], ["O", 0.6533, 0.4157, 0.6465], ["O", 0.8274, 0.3842, 0.7037], ["O", 0.5953, 0.2417, 0.3169], ["O", 0.8253, 0.9102, 0.7253], ["O", 0.0735, 0.0404, 0.7879], ["Ti", 0.0192, 0.0784, 0.7296], ["O", 0.4841, 0.2624, 0.7299], ["O", 0.0261, 0.33, 0.6535], ["O", 0.4098, 0.5341, 0.7489], ["Ti", 0.1523, 0.8324, 0.3463], ["O", 0.2347, 0.8686, 0.6086], ["O", 0.4439, 0.8004, 0.5977], ["O", 0.6868, 0.2124, 0.5004], ["O", 0.182, 0.2063, 0.2788], ["Ti", 0.2469, 0.9321, 0.5393], ["O", 0.3498, 0.582, 0.492], ["O", 0.8728, 0.7499, 0.486], ["O", 0.9789, 0.4623, 0.5168], ["O", 0.5977, 0.7546, 0.3358], ["O", 0.8377, 0.9428, 0.4103], ["O", 0.8969, 0.1623, 0.7402], ["O", 0.0275, 0.9855, 0.216], ["O", 0.0958, 0.9831, 0.3677], ["O", 0.8847, 0.2047, 0.4527], ["Ti", 0.2142, 0.1731, 0.4185], ["Ti", 0.8528, 0.5329, 0.6332], ["Ti", 0.0646, 0.1101, 0.5212], ["O", 0.3539, 0.8447, 0.7697], ["H", 0.0207, 0.0613, 0.1997], ["H", 0.5075, 0.4291, 0.2815], ["H", 0.116, 0.6904, 0.2271], ["H", 0.0983, 0.9762, 0.197], ["H", 0.4681, 0.8192, 0.7529], ["H", 0.2017, 0.4978, 0.7602], ["H", 0.1812, 0.0725, 0.9195], ["H", 0.2641, 0.7655, 0.7602]]}, "definitions": "The barrier for holes is the channel's valence edge less the insulator's, and that for electrons is the insulator's conduction edge less the channel's. By our own rule, the glass's valence edge passes over one filled level for every 20 anions, which in oxides usually puts it 0.2 to 0.7 eV under the highest, and with nitrogen can put it further. Its conduction edge passes over up to as many empty levels that are spread over fewer than ten atoms.", "run_times": ["r²SCAN and HSE06 on the channel in our DFT code, 2 runs (3 to 12 atoms): 22 to 28 s each on 16 vCPUs (AMD EPYC, Intel Xeon).", "melt, quench and vibrations of the glass with PET-MAD, 6 runs (105 atoms): 1,273 to 3,228 s each on 4 vCPUs (AMD EPYC, Intel Xeon).", "r²SCAN relaxation of the glass in our DFT code, 6 runs (105 atoms): 143 to 1,404 s each on 16 vCPUs (AMD EPYC, Intel Xeon).", "levels of the glass in our DFT code, once with HSE06 and twice with dielectric-dependent PBE0, 6 runs (105 atoms): 282 to 732 s each on 16 vCPUs (AMD EPYC).", "melt and quench of the film with PET-MAD, 16 runs (126 atoms): 887 to 2,590 s each on 4 vCPUs (AMD EPYC, Intel Xeon).", "relaxation of the sheet on the film with PET-MAD and D3, 16 runs (162 atoms): 383 to 640 s each on 4 vCPUs (AMD EPYC).", "r²SCAN+rVV10 relaxation of the stack in our DFT code, 16 runs (162 atoms): 61 to 363 s each on 16 vCPUs (AMD EPYC, Intel Xeon)."]}